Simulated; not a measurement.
{"formula": "Na4La3CeS8", "space_group": "R-3m", "property": "relaxed structure and formation energy", "method": {"name": "r²SCAN+rVV10", "program": "dft", "known_error": "On compounds with a large volume per atom in our tests, it missed measured formation enthalpies by 0.06 eV per atom and volumes by 1.7% on average. Its competing phases and elements may have used any of our builds. Put on one zero, their energies agreed within 0.13 meV per atom in nine of ten, but about one magnetic run in fifty ended in another state."}, "notes": ["A learned potential took the relaxation's first steps, and DFT finished it. No distortion of lower symmetry was looked for, except any that an order of spins or orbitals brings, so the crystal may be unstable against one.", "The hull is built from a list of measured and predicted phases of these elements, in the same method. Most of those were relaxed by a learned potential and then loosely by DFT, which in a few left the potential's cell as it was.", "A label such as Na1 counts that element's sites, in the structure's order.", "The formation energy is relative to bcc Na, double hcp La, fcc Ce and orthorhombic S₈.", "Our list of phases has no other structure of this formula, so none was compared.", "r²SCAN leaves the 4f electron of trivalent Ce at the Fermi level, which can make an insulator a metal. A partly filled 4f shell has several states in r²SCAN, and a calculation can end in one that is up to 0.1 eV per atom above the lowest.", "r²SCAN+rVV10 can choose the wrong magnetic order, or give one to a crystal that really has none.", "The moment on Ce is the spin alone, without the orbital moment, which opposes the spin and is usually larger."], "caution": "Some of these results are doubtful; see the notes after them.", "structure": {"cell": {"a": 8.39, "c": 19.649}, "sites": [["Na", "3a", 0, 0, 0], ["Na", "9e", 0.5, 0, 0], ["La", "9d", 0.5, 0, 0.5], ["Ce", "3b", 0, 0, 0.5], ["S", "6c", 0, 0, 0.2465], ["S", "18h", 0.1654, 0.8346, 0.5795]], "relaxed_in": "r²SCAN+rVV10", "before_relaxation": {"source": "a calculated one from the Alexandria database", "space_group": "R-3m", "cell": {"a": 8.425, "c": 19.958}, "sites": [["Na", "3a", 0, 0, 0], ["Na", "9e", 0.5, 0, 0], ["La", "9d", 0.5, 0, 0.5], ["Ce", "3b", 0, 0, 0.5], ["S", "6c", 0, 0, 0.2449], ["S", "18h", 0.165, 0.835, 0.5778]]}}, "values": {"formation_energy_eV_per_atom": -2.117, "energy_above_hull_meV_per_atom": 0, "cohesive_energy_eV_per_atom": 5.0, "band_gap_eV": 0.84, "density_g_per_cm3": 3.76, "volume_Å3_per_atom": 24.96, "magnetic_order": "ferromagnetic", "kind_of_order_is_decided_in_this_method": false, "net_moment_μB_per_formula_unit": 1.0, "dimensions_of_bonding": 3, "is_polar": false, "nearest_neighbours_Å": {"Ce–S": 2.87, "La–S": 2.89, "Na–S": 2.96}, "neighbours": {"Na1": "6 S at 2.98 Å [NaS₆ octahedron]", "Na2": "6 S at 2.96 Å [NaS₆ octahedron]", "La": "6 S at 2.89 Å [LaS₆ octahedron, angles 86 to 94°]", "Ce": "6 S at 2.87 Å [CeS₆ octahedron, angles 87 to 93°]", "S1": "3 La at 2.89 Å and 3 Na at 2.96 Å", "S2": "1 Ce at 2.87 Å, 2 La at 2.89 Å and 3 Na (2 at 2.96 and 1 at 2.98 Å)"}, "lowest_mixture_of_other_formulas": [{"formula": "NaLaS2", "space_group": "R-3m", "share_of_atoms": 0.75, "formation_energy_eV_per_atom": -2.132, "structure_is_from": "the Materials Project"}, {"formula": "NaCeS2", "space_group": "R-3m", "share_of_atoms": 0.25, "formation_energy_eV_per_atom": -2.076, "structure_is_from": "the Materials Project"}], "energy_above_that_mixture_meV_per_atom": 0}, "notes_on_the_results": {"notes": ["Through its 6 S, Na1 shares edges with 6 Na and 6 La, and corners with 6 Ce. Through its 6 S, Na2 shares edges with 6 Na, 4 La and 2 Ce, and corners with 6 La. Through its 6 S, La shares edges with 6 Na, 4 La and 2 Ce, and corners with 6 Na. Through its 6 S, Ce shares edges with 6 Na and 6 La, and corners with 6 Na.", "The magnetic order is undecided, since the lowest states are too close to rank with confidence. The spins lie 8.1 Å or more apart and hardly couple, so they would be paramagnetic at all but the lowest temperatures.", "Whether the band gap is direct is left open, since the calculated cell is nearly 4 copies of a smaller one, whose bands it folds together.", "Beside the open 4f shell of trivalent Ce, the gap in r²SCAN+rVV10 usually opens at the 4f levels, and one of this size was typically a third of HSE06's in our tests."]}, "run_times": {"relaxation_and_ground_state": ["The learned potential PET-MAD, first guess at the structure, which DFT may not use (16 atoms): 12 s on 4 vCPUs (Intel Xeon).", "r²SCAN+rVV10 single point, 2 runs (16 atoms): 12 s (4×4×4 k-mesh, light settings) and 17 s (3×3×3 k-mesh, spin-polarised) on 4 vCPUs (Intel Xeon).", "r²SCAN+rVV10 single point, 5 runs (spin-polarised): from 7 s (16 atoms, 4×4×4 k-mesh, light settings) to 76 s (32 atoms, 64 k-points) on 16 vCPUs (Intel Xeon), summing to 2.8 min.", "r²SCAN+rVV10 relaxation (16 atoms, 4×4×4 k-mesh, spin-polarised, 5 steps): 19 s on 16 vCPUs (Intel Xeon).", "r²SCAN+rVV10 single point, 2 runs (16 atoms, spin-polarised): 28 s (128 k-points) and 32 s (98 k-points) on 16 vCPUs (Intel Xeon).", "r²SCAN+rVV10 single point with band energies, 2 runs (16 atoms, 128 k-points, spin-polarised): 51 s (bands at 61 k-points) and 60 s (bands at 13 k-points) on 16 vCPUs (Intel Xeon).", "Together these used 98 vCPU-minutes."]}}